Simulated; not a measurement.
{"subject": "Diffusion of Zr along the Σ5 (310)[001] symmetric tilt boundary of Al (fcc)", "series": ["Solutes and the host's own atoms diffusing along the Σ5 (310)[001] symmetric tilt boundary of Al (fcc), in which the moving element changes", "Diffusion of Zr along grain boundaries of Al (fcc), in which the boundary changes", "Diffusion of Zr along the Σ5 (310)[001] symmetric tilt boundary of metals, in which the host changes"], "method": "Plane-wave PAW r²SCAN, at a cutoff of 300 eV, with no spin–orbit coupling, zero-point energy, tunnelling or entropy. The periodic cell has 176 sites and one defect, 10.2 Å from its images. Its size is fixed, as are the atoms at its second boundary, 14.3 Å away. The perfect crystal's cell has 108 sites, and meshes that are about as dense. The perfect crystal's lowest form was also relaxed in r²SCAN in a cell of 256 sites. That changes its lowest energy by -0.13 eV in r²SCAN, and the segregation energies count from there. PBEsol and RPBE take r²SCAN's change. The perfect crystal's barriers are still the smaller cell's. A learned potential proposed the defect's forms and the hops between them, some of several atoms at once, within about 4.5 Å of the boundary. An optimiser of ours then relaxed on r²SCAN's forces the forms that might be lowest, and the forms and saddles of the lowest routes, aiming at 0.03 eV/Å, on 4 k-points and with a Gaussian smearing of 0.25 eV. Those runs had no spin. It passed by those of the host's hops that the potential, corrected by the case's DFT results, put about 0.3 eV or more under their route's top. Hops in which atoms pass from site to site in a ring round the cell were left out. Each relaxed hop was traced from end to end, in steps that move no atom by more than about 1 Å, so a short one may have no points but its ends and its top. No frequencies were calculated. Each energy is a single point on 19 k-points, with a search for lower electronic states, extrapolated from a smearing of 0.15 eV. There the program solves a few k-points and interpolates to the rest, and the search's trials take a coarser mesh. The other methods are such single points on r²SCAN's deciding structures, on 19 k-points, scaled to their own volume of Al: PBEsol (300 eV, lengths × 1.0048) and RPBE (300 eV, lengths × 1.0177). Lengths, charges and moments are r²SCAN's. A route is a chain of hops that carries Zr on without end, at least partly along the named direction, and its migration barrier is its highest point over that defect's lowest form. A guest and its vacancy or extra atom travel together, within about half the cell's width, so routes on which they part are left out. Each activation energy counts from the lowest state in its own cell, so where the boundary binds the mover it can have a higher one than the crystal and still carry more. An activation energy adds the cost of forming that defect from the lowest state of Zr in the same cell, with the host's atoms taken from or given to the perfect crystal.", "known_errors": "In random cases without a gap, a second search, twice as hard and on another potential, changed the easiest direction's value by 0.03 eV on average (2% of the mean value), and by over 0.1 eV in 4 of 32, and the other direction's by 0.02 eV on average (1% of the mean value), and by over 0.1 eV in 3 of 32. In tests, mostly of metals' grain boundaries, a new search in a cell of about twice the area changed the easiest direction's value by 0.15 eV on average (8% of the mean value), and by over 0.1 eV in 7 of 12, and the other direction's by 0.13 eV on average (6% of the mean value), and by over 0.1 eV in 3 of 11. One ordered boundary or interface at 0 K isn't a real one, which is more disordered and has many routes. Ti in Al still feels its images in these cells. ", "lab_check": "This sort missed its lab check, of activation energies in metals. Differences between guests in one metal were off by 0.41 eV, or 148% of their measured size. Differences between metals' self-diffusion were off by 0.50 eV, or 54% of their measured size. Most guests' measurements are of the triple product, which includes segregation, and were compared with the route's top over the guest in the perfect crystal. The median of three of our higher-energy boundaries stood for a polycrystal. Each was taken in its easiest direction, though a real polycrystal needs the harder ones too.", "clean_boundary": {"method": "r²SCAN", "crystal": "fcc", "sigma": 5, "disorientation_deg": 36.87, "energy_J_m2": 0.631, "excess_volume_A": 0.43, "work_of_separation_J_m2": 1.7, "roomiest_hole_radius_A": 2.3, "roomiest_hole_radius_in_the_bulk_A": 2.0, "repeat_in_coincidence_cells": 1, "found_by": "A search of 11,416 trials on interatomic potentials, ranked by the learned PET-MAD, varied the grains' slide, the boundary's number of atoms and its repeat, at the crystal's composition. r²SCAN relaxed the lowest candidates, and this is the lowest of those that ended soundly, or the simplest that ties with it."}, "doubts": ["Some of these results are doubtful; see the notes after them."], "in_the_perfect_crystal": [{"defect": "Zr on a site", "searched": {"PET-MAD": {"starts": 5, "forms": 1}, "r²SCAN": {"forms": 1}}, "forms": [{"form": "A", "Zr": {"neighbours_A": {"Al": [2.86, 2.86, 2.86, 2.86, 2.86, 2.86, 2.87, 2.87, 2.87, 2.87, 2.87, 2.87]}, "next_atom_beyond_those_A": 3.99, "Voronoi_volume_A3": 16.6, "from_the_nearest_Al_site_A": 0.0}, "over_the_lowest_form_eV": {"r²SCAN": 0.0}}], "lowest_form_over_the_lowest_state_of_Zr_here_eV": {"r²SCAN": 0.0, "PBEsol": 0.0, "RPBE": 0.0}}, {"defect": "Zr in place of Al, with one Al vacancy", "searched": {"PET-MAD": {"starts": 20, "forms": 5, "paths": 9}, "r²SCAN": {"forms": 5, "paths": 1}}, "forms": [{"form": "A", "Zr": {"neighbours_A": {"Al": [2.85, 2.86, 2.86, 2.86, 2.86, 2.86, 2.86, 2.86, 2.87, 2.88, 2.88, 2.88]}, "next_atom_beyond_those_A": 3.98, "Voronoi_volume_A3": 16.6, "from_the_nearest_Al_site_A": 0.03}, "emptiest_Al_site_before_it_was_emptied": {"neighbours_A": {"Al": [2.82, 2.82, 2.82, 2.82, 2.82, 2.82, 2.82, 2.82, 2.82, 2.82, 2.82, 2.82]}, "next_atom_beyond_those_A": 3.99, "Voronoi_volume_A3": 15.9}, "nearest_atom_to_that_site_now_A": 2.76, "Zr_to_that_A": 3.97, "over_the_lowest_form_eV": {"r²SCAN": 0.0}}, {"form": "B", "Zr": {"neighbours_A": {"Al": [2.85, 2.86, 2.86, 2.86, 2.86, 2.86, 2.87, 2.87, 2.87, 2.87, 2.88, 2.9]}, "next_atom_beyond_those_A": 3.98, "Voronoi_volume_A3": 16.7, "from_the_nearest_Al_site_A": 0.02}, "emptiest_Al_site_before_it_was_emptied": {"neighbours_A": {"Al": [2.82, 2.82, 2.82, 2.82, 2.82, 2.82, 2.82, 2.82, 2.82, 2.82, 2.82, 2.82]}, "next_atom_beyond_those_A": 3.99, "Voronoi_volume_A3": 15.9}, "nearest_atom_to_that_site_now_A": 2.73, "Zr_to_that_A": 5.63, "over_the_lowest_form_eV": {"r²SCAN": 0.04}}, {"form": "C", "Zr": {"neighbours_A": {"Al": [2.83, 2.84, 2.84, 2.85, 2.86, 2.87, 2.9, 2.9, 2.9, 2.91, 2.94]}, "next_atom_beyond_those_A": 3.75, "Voronoi_volume_A3": 18.3, "from_the_nearest_Al_site_A": 0.15}, "emptiest_Al_site_before_it_was_emptied": {"neighbours_A": {"Al": [2.82, 2.82, 2.82, 2.82, 2.82, 2.82, 2.82, 2.82, 2.82, 2.82, 2.82, 2.82]}, "next_atom_beyond_those_A": 3.99, "Voronoi_volume_A3": 15.9}, "nearest_atom_to_that_site_now_A": 2.68, "Zr_to_that_A": 2.68, "over_the_lowest_form_eV": {"r²SCAN": 0.24}}], "lowest_form_over_the_lowest_state_of_Zr_here_eV": {"r²SCAN": 0.6, "PBEsol": 0.65, "RPBE": 0.54}, "main_hops": [{"hop": 1, "between_forms": ["C", "C"], "atoms_that_move_A": [["Zr", 2.53]], "Zr_at_the_top": {"neighbours_A": {"Al": [2.71, 2.71, 2.71, 2.71, 3.07, 3.08, 3.08, 3.08]}, "next_atom_beyond_those_A": 3.64, "Voronoi_volume_A3": 20.8, "Bader_charge_e": 0.74}, "top_over_its_two_ends_eV": {"r²SCAN": [1.07, 1.07]}, "top_over_the_lowest_form_eV": {"r²SCAN": 1.31}}], "lowest_route_in_any_direction": {"hops_in_a_repeat": 5, "repeat_A": 2.83, "highest_hop": 1, "migration_barrier_eV": {"r²SCAN": 1.31, "PBEsol": 1.29, "RPBE": 1.23}}}, {"defect": "Zr as an interstitial, or on a site beside an interstitial Al atom", "not_calculated": "The learned potential put this defect's forms, and any routes that it found, over 1 eV above another's."}], "at_the_boundary": [{"defect": "Zr on a site", "searched": {"PET-MAD": {"starts": 24, "forms": 8}, "r²SCAN": {"forms": 1}}, "forms": [{"form": "A", "Zr": {"height_A": 0.0, "neighbours_A": {"Al": [2.91, 2.91, 3.05, 3.05, 3.06, 3.06, 3.06, 3.06, 3.13, 3.13, 3.13, 3.14, 3.22, 3.23]}, "next_atom_beyond_those_A": 3.97, "Voronoi_volume_A3": 20.1, "from_the_nearest_Al_site_A": 0.09}, "over_the_lowest_form_eV": {"r²SCAN": 0.0}}], "lowest_form_over_the_lowest_state_of_Zr_here_eV": {"r²SCAN": 0.0, "PBEsol": 0.0, "RPBE": 0.0}}, {"defect": "Zr in place of Al, with one Al vacancy", "searched": {"PET-MAD": {"starts": 175, "forms": 190, "paths": 818}, "r²SCAN": {"forms": 23, "paths": 21, "further_tops_looked_at": 39}}, "forms": [{"form": "A", "Zr": {"height_A": 0.01, "neighbours_A": {"Al": [2.89, 2.93, 3.02, 3.03, 3.04, 3.05, 3.08, 3.09, 3.11, 3.12, 3.15, 3.17, 3.24, 3.25]}, "next_atom_beyond_those_A": 4.05, "Voronoi_volume_A3": 20.1, "from_the_nearest_Al_site_A": 0.11}, "emptiest_Al_site_before_it_was_emptied": {"height_A": 0.0, "neighbours_A": {"Al": [2.87, 2.87, 2.97, 2.97, 2.97, 2.97, 3.15, 3.15, 3.18, 3.18, 3.18, 3.18, 3.25, 3.25]}, "next_atom_beyond_those_A": 3.99, "Voronoi_volume_A3": 19.9}, "nearest_atom_to_that_site_now_A": 2.76, "Zr_to_that_A": 3.96, "over_the_lowest_form_eV": {"r²SCAN": 0.0}}, {"form": "B", "Zr": {"height_A": 1.28, "neighbours_A": {"Al": [2.83, 2.89, 2.91, 2.91, 2.98, 3.04, 3.04, 3.06, 3.14, 3.22, 3.24, 3.27, 3.33, 3.46, 3.52, 3.65]}, "next_atom_beyond_those_A": 4.33, "Voronoi_volume_A3": 19.6, "from_the_nearest_Al_site_A": 0.73}, "emptiest_Al_site_before_it_was_emptied": {"height_A": 2.37, "neighbours_A": {"Al": [2.71, 2.73, 2.81, 2.81, 2.81, 2.81, 2.85, 2.85, 2.86, 2.87, 3.18, 3.18]}, "next_atom_beyond_those_A": 3.99, "Voronoi_volume_A3": 16.6}, "nearest_atom_to_that_site_now_A": 1.82, "Zr_to_that_A": 4.48, "host_atoms_well_off_their_sites": 1, "over_the_lowest_form_eV": {"r²SCAN": 0.77}}, {"form": "C", "Zr": {"height_A": 1.19, "neighbours_A": {"Al": [2.69, 2.79, 2.8, 2.86, 2.9, 2.91, 2.91, 2.95, 3.0, 3.01]}, "next_atom_beyond_those_A": 3.5, "Voronoi_volume_A3": 18.5, "from_the_nearest_Al_site_A": 0.29}, "emptiest_Al_site_before_it_was_emptied": {"height_A": 1.29, "neighbours_A": {"Al": [2.57, 2.71, 2.73, 2.73, 2.77, 2.79, 2.83, 2.83, 2.97, 2.97]}, "next_atom_beyond_those_A": 3.87, "Voronoi_volume_A3": 16.9}, "nearest_atom_to_that_site_now_A": 2.31, "Zr_to_that_A": 4.19, "over_the_lowest_form_eV": {"r²SCAN": 1.25}}, {"form": "D", "Zr": {"height_A": 1.18, "neighbours_A": {"Al": [2.7, 2.8, 2.81, 2.89, 2.93, 2.93, 2.94, 2.96, 3.03, 3.03, 3.44, 3.49]}, "next_atom_beyond_those_A": 4.04, "Voronoi_volume_A3": 18.8, "from_the_nearest_Al_site_A": 0.3}, "emptiest_Al_site_before_it_was_emptied": {"height_A": 1.79, "neighbours_A": {"Al": [2.74, 2.74, 2.8, 2.81, 2.81, 2.83, 2.83, 2.85, 2.85, 2.85, 3.15]}, "next_atom_beyond_those_A": 3.59, "Voronoi_volume_A3": 17.2}, "nearest_atom_to_that_site_now_A": 2.65, "Zr_to_that_A": 4.7, "over_the_lowest_form_eV": {"r²SCAN": 1.28}}, {"form": "E", "Zr": {"height_A": 1.22, "neighbours_A": {"Al": [2.69, 2.78, 2.83, 2.84, 2.89, 2.89, 2.93, 2.98, 2.99, 3.08, 3.22]}, "next_atom_beyond_those_A": 3.77, "Voronoi_volume_A3": 18.3, "from_the_nearest_Al_site_A": 0.36}, "emptiest_Al_site_before_it_was_emptied": {"height_A": 2.37, "neighbours_A": {"Al": [2.71, 2.73, 2.81, 2.81, 2.81, 2.81, 2.85, 2.85, 2.86, 2.87, 3.18, 3.18]}, "next_atom_beyond_those_A": 3.99, "Voronoi_volume_A3": 16.6}, "nearest_atom_to_that_site_now_A": 2.46, "Zr_to_that_A": 3.9, "over_the_lowest_form_eV": {"r²SCAN": 1.3}}, {"form": "F", "Zr": {"height_A": 1.19, "neighbours_A": {"Al": [2.7, 2.8, 2.81, 2.89, 2.91, 2.92, 2.96, 2.97, 3.01, 3.03]}, "next_atom_beyond_those_A": 3.5, "Voronoi_volume_A3": 18.8, "from_the_nearest_Al_site_A": 0.28}, "emptiest_Al_site_before_it_was_emptied": {"height_A": 2.37, "neighbours_A": {"Al": [2.71, 2.73, 2.81, 2.81, 2.81, 2.81, 2.85, 2.85, 2.86, 2.87, 3.18, 3.18]}, "next_atom_beyond_those_A": 3.99, "Voronoi_volume_A3": 16.6}, "nearest_atom_to_that_site_now_A": 2.48, "Zr_to_that_A": 4.85, "over_the_lowest_form_eV": {"r²SCAN": 1.31}}, {"form": "G", "Zr": {"height_A": 1.2, "neighbours_A": {"Al": [2.72, 2.78, 2.82, 2.85, 2.98, 3.0, 3.04, 3.16, 3.17, 3.32, 3.45, 3.46]}, "next_atom_beyond_those_A": 3.96, "Voronoi_volume_A3": 20.8, "from_the_nearest_Al_site_A": 0.77}, "emptiest_Al_site_before_it_was_emptied": {"height_A": 1.79, "neighbours_A": {"Al": [2.74, 2.74, 2.8, 2.81, 2.81, 2.83, 2.83, 2.85, 2.85, 2.85, 3.15]}, "next_atom_beyond_those_A": 3.59, "Voronoi_volume_A3": 17.2}, "nearest_atom_to_that_site_now_A": 2.12, "Zr_to_that_A": 2.12, "over_the_lowest_form_eV": {"r²SCAN": 1.46}}], "lowest_form_over_the_lowest_state_of_Zr_here_eV": {"r²SCAN": 0.44, "PBEsol": 0.68, "RPBE": 0.49}, "main_hops": [{"hop": 1, "between_forms": ["E", "B"], "atoms_that_move_A": [["Al", 2.39], ["Zr", 1.99], ["Al", 1.84]], "Zr_at_the_top": {"height_A": 1.15, "neighbours_A": {"Al": [2.72, 2.79, 2.84, 2.87, 2.96, 2.98, 3.04, 3.06, 3.14, 3.17, 3.34, 3.43]}, "next_atom_beyond_those_A": 3.83, "Voronoi_volume_A3": 19.5}, "top_over_its_two_ends_eV": {"r²SCAN": [0.11, 0.64]}, "top_over_the_lowest_form_eV": {"r²SCAN": 1.41}}, {"hop": 2, "between_forms": ["one that isn't listed", "one that isn't listed"], "atoms_that_move_A": [["Zr", 2.33]], "Zr_at_the_top": {"height_A": 1.95, "neighbours_A": {"Al": [2.74, 2.75, 2.88, 2.89, 2.92, 2.96, 3.1, 3.11, 3.17, 3.28]}, "next_atom_beyond_those_A": 3.65, "Voronoi_volume_A3": 20.9}, "top_over_the_lowest_form_eV": {"r²SCAN": 1.57}}, {"hop": 3, "between_forms": ["C", "G"], "atoms_that_move_A": [["Al", 2.57], ["Zr", 1.04], ["Al", 0.82]], "Zr_at_the_top": {"height_A": 1.19, "neighbours_A": {"Al": [2.7, 2.78, 2.82, 2.87, 2.92, 2.92, 2.97, 2.98, 3.0, 3.13, 3.43]}, "next_atom_beyond_those_A": 4.0, "Voronoi_volume_A3": 19.0}, "top_over_its_two_ends_eV": {"r²SCAN": [0.39, 0.18]}, "top_over_the_lowest_form_eV": {"r²SCAN": 1.64}}, {"hop": 4, "between_forms": ["F", "D"], "atoms_that_move_A": [["Al", 2.72]], "Al_at_the_top": {"height_A": 2.09, "neighbours_A": {"Al": [2.62, 2.67, 2.67, 2.77, 2.92, 2.96, 3.03]}, "next_atom_beyond_those_A": 3.33, "Voronoi_volume_A3": 20.8}, "top_over_its_two_ends_eV": {"r²SCAN": [0.33, 0.36]}, "top_over_the_lowest_form_eV": {"r²SCAN": 1.64}}], "lowest_route_along_[001]": {"hops_in_a_repeat": 9, "repeat_A": {"[001]": 4.0, "[1-30]": 0.0}, "highest_hop": 1, "migration_barrier_eV": {"r²SCAN": 1.41, "PBEsol": 0.96, "RPBE": 1.01}}, "lowest_route_along_[1-30]": {"hops_in_a_repeat": 15, "repeat_A": {"[001]": 0.0, "[1-30]": 6.32}, "highest_hop": 4, "migration_barrier_eV": {"r²SCAN": 1.64, "PBEsol": 1.21, "RPBE": 1.21}}}, {"defect": "Zr as an interstitial, or on a site beside an interstitial Al atom", "searched": {"PET-MAD": {"starts": 135, "forms": 101, "paths": 1133}, "r²SCAN": {"forms": 26, "paths": 14, "further_tops_looked_at": 34}}, "forms": [{"form": "A", "Zr": {"height_A": 0.0, "neighbours_A": {"Al": [2.71, 2.86, 2.86, 2.99, 3.01, 3.12, 3.13, 3.13, 3.14, 3.2, 3.2, 3.21, 3.21, 3.23, 3.28]}, "next_atom_beyond_those_A": 3.98, "Voronoi_volume_A3": 19.2, "from_the_nearest_Al_site_A": 0.24}, "Al_atom_farthest_off_a_site": {"height_A": 0.08, "neighbours_A": {"Al": [2.49, 2.53, 2.63, 2.63, 2.63, 2.64, 2.7, 2.7], "Zr": [2.71]}, "next_atom_beyond_those_A": 3.09, "Voronoi_volume_A3": 14.2, "from_the_nearest_Al_site_A": 2.13}, "Zr_to_that_A": 2.71, "host_atoms_well_off_their_sites": 1, "over_the_lowest_form_eV": {"r²SCAN": 0.0}}, {"form": "B", "Zr": {"height_A": 0.01, "neighbours_A": {"Al": [2.93, 2.93, 3.04, 3.04, 3.05, 3.07, 3.07, 3.11, 3.15, 3.16, 3.17, 3.18, 3.21, 3.23]}, "next_atom_beyond_those_A": 3.91, "Voronoi_volume_A3": 20.4, "from_the_nearest_Al_site_A": 0.06}, "Al_atom_farthest_off_a_site": {"height_A": 0.13, "neighbours_A": {"Al": [2.56, 2.57, 2.62, 2.62, 2.63, 2.64, 2.64, 2.87, 2.87, 2.95, 3.3]}, "next_atom_beyond_those_A": 4.14, "Voronoi_volume_A3": 14.6, "from_the_nearest_Al_site_A": 2.12}, "Zr_to_that_A": 4.14, "host_atoms_well_off_their_sites": 1, "over_the_lowest_form_eV": {"r²SCAN": 0.07}}, {"form": "C", "Zr": {"height_A": 1.2, "neighbours_A": {"Al": [2.76, 2.79, 2.8, 2.82, 2.89, 2.93, 2.93, 2.94, 2.98, 2.98, 3.07]}, "next_atom_beyond_those_A": 3.5, "Voronoi_volume_A3": 18.2, "from_the_nearest_Al_site_A": 0.29}, "Al_atom_farthest_off_a_site": {"height_A": 0.29, "neighbours_A": {"Al": [2.57, 2.62, 2.62, 2.63, 2.67, 2.67, 2.82, 2.87, 2.98], "Zr": [2.79]}, "next_atom_beyond_those_A": 3.56, "Voronoi_volume_A3": 15.3, "from_the_nearest_Al_site_A": 2.14}, "Zr_to_that_A": 2.79, "host_atoms_well_off_their_sites": 1, "over_the_lowest_form_eV": {"r²SCAN": 0.74}}, {"form": "D", "Zr": {"height_A": 1.78, "neighbours_A": {"Al": [2.78, 2.82, 2.82, 2.85, 2.85, 2.85, 2.92, 2.93, 2.95, 2.98, 2.98, 3.02]}, "next_atom_beyond_those_A": 3.63, "Voronoi_volume_A3": 17.1, "from_the_nearest_Al_site_A": 0.16}, "Al_atom_farthest_off_a_site": {"height_A": 0.23, "neighbours_A": {"Al": [2.55, 2.57, 2.62, 2.62, 2.64, 2.64, 2.81], "Zr": [2.78]}, "next_atom_beyond_those_A": 3.13, "Voronoi_volume_A3": 15.2, "from_the_nearest_Al_site_A": 1.98}, "Zr_to_that_A": 2.78, "host_atoms_well_off_their_sites": 1, "over_the_lowest_form_eV": {"r²SCAN": 0.78}}, {"form": "E", "Zr": {"height_A": 1.87, "neighbours_A": {"Al": [2.74, 2.76, 2.78, 2.87, 2.87, 2.87, 2.98, 2.98, 3.06, 3.07, 3.15, 3.15]}, "next_atom_beyond_those_A": 4.06, "Voronoi_volume_A3": 18.0, "from_the_nearest_Al_site_A": 1.34}, "Al_atom_farthest_off_a_site": {"height_A": 0.63, "neighbours_A": {"Al": [2.66, 2.66, 2.75, 2.8, 2.8, 2.87, 2.87, 2.92, 2.93, 3.38, 3.39], "Zr": [2.78]}, "next_atom_beyond_those_A": 4.0, "Voronoi_volume_A3": 16.9, "from_the_nearest_Al_site_A": 1.64}, "Zr_to_that_A": 2.78, "host_atoms_well_off_their_sites": 5, "over_the_lowest_form_eV": {"r²SCAN": 0.95}}, {"form": "F", "Zr": {"height_A": 0.57, "neighbours_A": {"Al": [2.68, 2.7, 2.77, 2.84, 2.84, 2.92, 2.93, 2.93, 3.0, 3.01, 3.15, 3.16]}, "next_atom_beyond_those_A": 3.86, "Voronoi_volume_A3": 17.2, "from_the_nearest_Al_site_A": 2.02}, "host_atoms_well_off_their_sites": 2, "over_the_lowest_form_eV": {"r²SCAN": 0.96}}], "lowest_form_over_the_lowest_state_of_Zr_here_eV": {"r²SCAN": 0.57, "PBEsol": 0.43, "RPBE": 0.42}, "main_hops": [{"hop": 1, "between_forms": ["C", "F"], "atoms_that_move_A": [["Zr", 1.99], ["Al", 1.82], ["Al", 1.29], ["Al", 1.0], ["Al", 0.9]], "Zr_at_the_top": {"height_A": 0.83, "neighbours_A": {"Al": [2.71, 2.72, 2.75, 2.83, 2.9, 2.9, 2.93, 3.0, 3.14, 3.23]}, "next_atom_beyond_those_A": 3.41, "Voronoi_volume_A3": 18.7}, "top_over_its_two_ends_eV": {"r²SCAN": [0.57, 0.35]}, "top_over_the_lowest_form_eV": {"r²SCAN": 1.31}}, {"hop": 2, "between_forms": ["E", "one that isn't listed"], "atoms_that_move_A": [["Zr", 2.14], ["Al", 1.8], ["Al", 1.58], ["Al", 1.36], ["Al", 1.31], ["Al", 1.25], ["Al", 1.12], ["Al", 0.92], ["Al", 0.82]], "Zr_at_the_top": {"height_A": 2.11, "neighbours_A": {"Al": [2.77, 2.79, 2.79, 2.86, 2.86, 2.95, 2.98, 3.0, 3.07, 3.22, 3.24]}, "next_atom_beyond_those_A": 3.47, "Voronoi_volume_A3": 18.8}, "top_over_the_lowest_form_eV": {"r²SCAN": 1.35}}, {"hop": 3, "between_forms": ["one that isn't listed", "C"], "atoms_that_move_A": [["Al", 2.46], ["Al", 2.14], ["Al", 1.87], ["Zr", 1.82], ["Al", 1.29], ["Al", 1.08], ["Al", 0.91], ["Al", 0.88]], "Zr_at_the_top": {"height_A": 1.29, "neighbours_A": {"Al": [2.76, 2.78, 2.78, 2.89, 2.9, 2.96, 2.96, 2.97, 3.01, 3.26, 3.27, 3.32]}, "next_atom_beyond_those_A": 3.73, "Voronoi_volume_A3": 19.0}, "top_over_the_lowest_form_eV": {"r²SCAN": 1.37}}, {"hop": 4, "between_forms": ["E", "D"], "atoms_that_move_A": [["Al", 1.42], ["Al", 1.4], ["Zr", 1.19], ["Al", 1.16], ["Al", 1.13], ["Al", 1.13], ["Al", 1.05], ["Al", 0.89], ["Al", 0.87], ["Al", 0.83], ["Al", 0.81]], "Zr_at_the_top": {"height_A": 1.85, "neighbours_A": {"Al": [2.75, 2.75, 2.76, 2.83, 2.85, 2.86, 2.88, 2.91, 3.11, 3.12]}, "next_atom_beyond_those_A": 3.53, "Voronoi_volume_A3": 18.2}, "top_over_its_two_ends_eV": {"r²SCAN": [0.46, 0.63]}, "top_over_the_lowest_form_eV": {"r²SCAN": 1.41}}], "lowest_route_along_[001]": {"hops_in_a_repeat": 6, "repeat_A": {"[001]": 3.99, "[1-30]": 0.0}, "highest_hop": 1, "migration_barrier_eV": {"r²SCAN": 1.31, "PBEsol": 1.08, "RPBE": 1.02}}, "lowest_route_along_[1-30]": {"hops_in_a_repeat": 10, "repeat_A": {"[001]": 4.0, "[1-30]": 6.32}, "highest_hop": 4, "migration_barrier_eV": {"r²SCAN": 1.41, "PBEsol": 1.13, "RPBE": 1.06}}}], "result": {"in the perfect crystal": {"carried_in_r²SCAN_by": "Zr in place of Al, with one Al vacancy", "activation_energy_eV": {"r²SCAN": 1.91, "PBEsol": 1.95, "RPBE": 1.77}}, "along [001]": {"carried_in_r²SCAN_by": "Zr in place of Al, with one Al vacancy", "activation_energy_eV": {"r²SCAN": 1.85, "PBEsol": 1.51, "RPBE": 1.44}}, "along [1-30]": {"carried_in_r²SCAN_by": "Zr as an interstitial, or on a site beside an interstitial Al atom", "activation_energy_eV": {"r²SCAN": 1.98, "PBEsol": 1.56, "RPBE": 1.48}}, "segregation_energy_eV_negative_if_bound": {"r²SCAN": -0.71, "PBEsol": -0.34, "RPBE": -0.34}, "easiest_top_over_the_lowest_state_in_the_perfect_crystal_eV": {"r²SCAN": 1.14, "PBEsol": 1.16, "RPBE": 1.1}, "easiest_direction_less_the_perfect_crystal_eV": {"r²SCAN": -0.06, "PBEsol": -0.44, "RPBE": -0.33}, "agreement": "The methods agree on the sign. In r²SCAN, PBEsol and RPBE the activation energy is lower along the boundary. They span 0.38 eV, or 86% of the largest.", "with_the_segregation_energy_counted": {"about": "That difference plus the segregation energy is the change in the activation energy of the flux of Zr, while it's dilute and in equilibrium with the perfect crystal. A strongly bound one soon fills its sites, and then gains less.", "easiest_direction_less_the_perfect_crystal_eV": {"r²SCAN": -0.77, "PBEsol": -0.78, "RPBE": -0.67}, "agreement": "The methods agree on the sign. In r²SCAN, PBEsol and RPBE that flux has a lower activation energy along the boundary. They span 0.11 eV, or 14% of the largest."}, "log10_rates": {"about": "The common logarithm of (kT/h) exp(−E/kT), per second, with that activation energy as E. The prefactor is assumed, and entropies and correlation are left out, so it may be off by a few powers of ten.", "at_100_C": {"easiest direction": {"r²SCAN": -12.1, "PBEsol": -7.5, "RPBE": -6.6, "spread": 5.5}, "perfect crystal": {"r²SCAN": -12.9, "PBEsol": -13.4, "RPBE": -11.0, "spread": 2.4}}, "at_400_C": {"easiest direction": {"r²SCAN": -0.7, "PBEsol": 1.8, "RPBE": 2.4, "spread": 3.1}, "perfect crystal": {"r²SCAN": -1.2, "PBEsol": -1.5, "RPBE": -0.1, "spread": 1.4}}}}, "structures": {"of": "Zr in place of Al, with one Al vacancy, at the boundary, relaxed in r²SCAN", "cell_A": [[7.9893, 6.3161, 0.0], [-7.9893, 6.3161, 0.0], [0.0, 0.0, 28.652]], "boundary_at_z_A": 14.33, "symbols": "Al Al Al Al Al Al Al Al Al Al Al Al Al Al Al Al Al Al Al Al Al Al Al Al Al Al Al Al Al Al Al Al Al Al Al Al Al Al Al Al Al Al Al Al Al Al Al Al Al Al Al Al Al Al Al Al Al Al Al Al Al Al Al Al Al Al Al Al Al Al Al Al Al Al Al Al Al Al Al Al Al Al Al Al Al Al Al Al Al Al Al Al Al Al Al Al Al Al Al Al Al Al Al Al Al Al Al Al Al Al Al Al Al Al Al Al Al Al Al Al Al Al Al Al Al Al Al Al Al Al Al Al Al Al Al Al Al Al Al Al Al Al Al Al Al Al Al Al Al Al Al Al Al Al Al Al Al Al Al Al Al Al Al Al Al Al Al Al Al Al Al Al Al Al Zr", "lowest_form_A": [[-1.0, 7.19, 0.0], [-3.0, 9.24, 0.0], [-3.0, 11.72, 1.29], [-1.0, 9.78, 1.79], [-1.0, 9.78, 26.86], [-3.0, 11.72, 27.37], [3.0, 0.87, 0.0], [1.0, 2.93, 0.0], [1.0, 5.41, 1.29], [3.0, 3.46, 1.79], [3.0, 3.46, 26.86], [1.0, 5.41, 27.37], [3.0, 7.19, 0.0], [1.0, 9.24, 0.0], [1.0, 11.72, 1.29], [3.0, 9.78, 1.79], [3.0, 9.78, 26.86], [1.0, 11.72, 27.37], [6.99, 7.19, 0.0], [4.99, 9.24, 0.0], [4.99, 11.72, 1.29], [6.99, 9.78, 1.79], [6.99, 9.78, 26.86], [4.99, 11.72, 27.37], [-3.0, 7.89, 2.38], [-1.0, 12.34, 3.04], [-2.99, 10.41, 3.72], [-1.0, 8.53, 4.3], [-2.99, 6.64, 4.95], [-0.99, 11.07, 5.58], [-2.99, 9.16, 6.21], [-0.99, 7.26, 6.84], [-2.99, 11.68, 7.49], [-0.99, 9.78, 8.11], [-2.99, 7.88, 8.74], [-0.99, 12.3, 9.4], [-2.98, 10.41, 10.02], [-1.0, 8.56, 10.61], [-2.98, 6.61, 11.26], [-0.99, 11.07, 11.99], [-2.99, 9.18, 12.56], [-1.01, 7.22, 13.02], [-0.91, 9.64, 14.33], [-1.0, 7.22, 15.63], [-2.99, 9.18, 16.09], [-0.99, 11.07, 16.66], [-2.98, 6.61, 17.38], [-1.0, 8.56, 18.04], [-2.98, 10.41, 18.63], [-1.0, 12.3, 19.25], [-2.99, 7.88, 19.92], [-0.99, 9.78, 20.55], [-2.99, 11.68, 21.17], [-0.99, 7.26, 21.81], [-2.99, 9.16, 22.44], [-1.0, 11.06, 23.07], [-2.99, 6.64, 23.7], [-0.99, 8.53, 24.36], [-2.99, 10.41, 24.93], [-1.0, 12.34, 25.61], [-3.0, 7.89, 26.27], [1.0, 1.57, 2.38], [3.0, 6.03, 3.04], [1.0, 4.1, 3.72], [3.0, 2.21, 4.3], [1.0, 0.32, 4.95], [3.0, 4.75, 5.58], [1.01, 2.84, 6.22], [3.0, 0.95, 6.84], [1.01, 5.37, 7.48], [3.01, 3.47, 8.11], [1.0, 1.56, 8.76], [3.02, 5.98, 9.39], [1.01, 4.1, 10.01], [3.02, 2.23, 10.6], [1.01, 0.28, 11.3], [3.0, 4.75, 11.97], [1.0, 2.84, 12.47], [3.03, 0.9, 13.03], [2.87, 3.35, 14.33], [3.02, 0.9, 15.62], [1.0, 2.85, 16.19], [3.01, 4.75, 16.68], [1.01, 0.28, 17.35], [3.02, 2.23, 18.05], [1.01, 4.11, 18.64], [3.02, 5.98, 19.26], [1.0, 1.56, 19.89], [3.01, 3.47, 20.55], [1.01, 5.37, 21.17], [3.0, 0.94, 21.81], [1.0, 2.85, 22.43], [3.0, 4.75, 23.07], [1.0, 0.32, 23.71], [3.0, 2.21, 24.35], [1.0, 4.1, 24.93], [3.0, 6.02, 25.61], [1.0, 1.57, 26.27], [1.0, 7.89, 2.38], [3.0, 12.34, 3.04], [1.0, 10.41, 3.73], [3.0, 8.53, 4.3], [1.0, 6.64, 4.94], [3.0, 11.06, 5.58], [1.0, 9.16, 6.22], [3.0, 7.26, 6.84], [1.0, 11.68, 7.48], [3.0, 9.79, 8.11], [1.02, 7.88, 8.76], [3.0, 12.31, 9.37], [1.02, 10.42, 10.02], [3.04, 8.53, 10.6], [1.01, 6.61, 11.28], [3.03, 11.06, 11.93], [1.02, 9.17, 12.51], [3.01, 7.27, 13.03], [1.01, 11.77, 14.34], [3.01, 9.75, 14.32], [3.01, 7.27, 15.62], [1.02, 9.17, 16.14], [3.02, 11.06, 16.72], [1.01, 6.62, 17.37], [3.04, 8.53, 18.05], [1.02, 10.42, 18.63], [3.0, 12.3, 19.28], [1.02, 7.88, 19.9], [3.0, 9.79, 20.55], [1.0, 11.68, 21.17], [3.0, 7.26, 21.81], [1.0, 9.16, 22.44], [3.0, 11.06, 23.07], [1.0, 6.64, 23.71], [3.0, 8.53, 24.35], [1.0, 10.41, 24.93], [3.0, 12.34, 25.61], [1.0, 7.89, 26.28], [5.0, 7.89, 2.38], [6.99, 12.34, 3.04], [5.0, 10.42, 3.72], [7.0, 8.53, 4.3], [5.0, 6.64, 4.95], [7.0, 11.06, 5.58], [5.0, 9.16, 6.22], [7.01, 7.26, 6.84], [5.0, 11.68, 7.48], [7.0, 9.79, 8.11], [5.0, 7.88, 8.74], [7.0, 12.31, 9.36], [5.01, 10.42, 10.03], [6.98, 8.52, 10.6], [5.01, 6.58, 11.33], [7.0, 11.06, 11.92], [5.02, 9.18, 12.56], [7.01, 7.26, 13.05], [5.05, 11.76, 14.34], [7.09, 9.76, 14.33], [7.0, 7.26, 15.61], [5.01, 9.19, 16.1], [7.0, 11.07, 16.73], [5.01, 6.58, 17.32], [6.97, 8.53, 18.06], [5.0, 10.42, 18.63], [7.0, 12.31, 19.28], [5.0, 7.88, 19.91], [7.0, 9.79, 20.54], [5.0, 11.68, 21.17], [7.0, 7.26, 21.81], [5.0, 9.16, 22.44], [7.0, 11.06, 23.07], [5.0, 6.64, 23.7], [6.99, 8.53, 24.35], [5.0, 10.41, 24.93], [6.99, 12.34, 25.61], [5.0, 7.88, 26.28], [-3.04, 11.66, 14.33]], "top_of_the_easiest_route_A": [[-1.0, 7.19, 0.0], [-3.0, 9.24, 0.0], [-3.0, 11.72, 1.29], [-1.0, 9.78, 1.79], [-1.0, 9.78, 26.86], [-3.0, 11.72, 27.37], [3.0, 0.87, 0.0], [1.0, 2.93, 0.0], [1.0, 5.41, 1.29], [3.0, 3.46, 1.79], [3.0, 3.46, 26.86], [1.0, 5.41, 27.37], [3.0, 7.19, 0.0], [1.0, 9.24, 0.0], [1.0, 11.72, 1.29], [3.0, 9.78, 1.79], [3.0, 9.78, 26.86], [1.0, 11.72, 27.37], [6.99, 7.19, 0.0], [4.99, 9.24, 0.0], [4.99, 11.72, 1.29], [6.99, 9.78, 1.79], [6.99, 9.78, 26.86], [4.99, 11.72, 27.37], [-2.98, 7.88, 2.37], [-0.98, 12.34, 3.03], [-2.97, 10.4, 3.72], [-0.96, 8.52, 4.28], [-2.95, 6.63, 4.94], [-0.95, 11.05, 5.56], [-2.93, 9.14, 6.21], [-0.93, 7.25, 6.8], [-2.91, 11.67, 7.46], [-0.92, 9.78, 8.09], [-2.87, 7.87, 8.76], [-0.93, 12.28, 9.42], [-2.9, 10.42, 10.03], [-0.82, 8.61, 10.57], [-2.71, 6.65, 11.36], [-2.86, 9.12, 12.52], [-3.25, 11.91, 14.36], [-1.23, 10.02, 14.42], [-1.24, 7.25, 15.71], [-3.11, 9.23, 16.25], [-1.07, 11.08, 16.84], [-3.11, 6.58, 17.46], [-1.08, 8.53, 18.1], [-3.08, 10.44, 18.69], [-1.08, 12.32, 19.32], [-3.07, 7.89, 19.94], [-1.06, 9.8, 20.57], [-3.06, 11.7, 21.2], [-1.05, 7.26, 21.83], [-3.05, 9.16, 22.46], [-1.04, 11.06, 23.09], [-3.03, 6.64, 23.72], [-1.03, 8.53, 24.36], [-3.02, 10.41, 24.94], [-1.02, 12.34, 25.62], [-3.01, 7.88, 26.28], [1.02, 1.57, 2.37], [3.02, 6.02, 3.04], [1.03, 4.09, 3.71], [3.04, 2.2, 4.3], [1.04, 0.32, 4.93], [3.05, 4.72, 5.57], [1.06, 2.82, 6.21], [3.07, 0.94, 6.83], [1.08, 5.33, 7.45], [3.09, 3.44, 8.12], [1.07, 1.55, 8.74], [3.1, 5.95, 9.32], [1.07, 4.03, 10.02], [3.12, 2.17, 10.59], [1.13, 0.23, 11.23], [3.08, 4.66, 11.91], [1.04, 2.73, 12.55], [3.09, 0.89, 13.04], [0.87, 5.35, 14.68], [3.0, 3.37, 14.32], [3.01, 0.91, 15.63], [0.94, 2.82, 16.12], [2.89, 4.78, 16.7], [0.93, 0.32, 17.42], [2.91, 2.22, 18.08], [0.92, 4.09, 18.64], [2.92, 6.0, 19.27], [0.92, 1.58, 19.93], [2.94, 3.48, 20.56], [0.94, 5.36, 21.18], [2.94, 0.95, 21.83], [0.95, 2.85, 22.45], [2.95, 4.75, 23.09], [0.97, 0.32, 23.71], [2.96, 2.21, 24.36], [0.98, 4.1, 24.94], [2.98, 6.02, 25.62], [0.98, 1.57, 26.28], [1.02, 7.88, 2.37], [3.02, 12.34, 3.03], [1.03, 10.4, 3.71], [3.04, 8.52, 4.29], [1.05, 6.63, 4.93], [3.05, 11.05, 5.56], [1.07, 9.16, 6.19], [3.07, 7.24, 6.81], [1.08, 11.69, 7.45], [3.12, 9.77, 8.06], [1.09, 7.88, 8.65], [3.15, 12.3, 9.34], [1.16, 10.43, 9.87], [3.09, 8.54, 10.56], [1.11, 6.56, 11.02], [3.2, 11.08, 11.87], [0.58, 10.38, 12.48], [2.8, 7.19, 12.97], [0.97, 11.84, 14.84], [2.74, 9.71, 14.19], [2.83, 7.29, 15.58], [0.8, 9.12, 16.06], [2.9, 11.02, 16.72], [0.88, 6.6, 17.41], [2.89, 8.53, 18.04], [0.94, 10.41, 18.65], [2.91, 12.3, 19.31], [0.93, 7.88, 19.93], [2.94, 9.78, 20.56], [0.94, 11.68, 21.18], [2.94, 7.26, 21.82], [0.95, 9.16, 22.46], [2.95, 11.06, 23.09], [0.96, 6.64, 23.71], [2.96, 8.53, 24.36], [0.98, 10.41, 24.94], [2.98, 12.34, 25.62], [0.99, 7.89, 26.28], [5.01, 7.89, 2.37], [7.01, 12.33, 3.03], [5.02, 10.4, 3.71], [7.03, 8.52, 4.29], [5.04, 6.62, 4.94], [7.05, 11.04, 5.56], [5.07, 9.14, 6.21], [7.06, 7.24, 6.85], [5.08, 11.66, 7.46], [7.07, 9.75, 8.12], [5.08, 7.87, 8.76], [7.07, 12.29, 9.3], [5.17, 10.42, 10.07], [7.04, 8.45, 10.73], [5.01, 6.57, 11.32], [7.2, 11.13, 12.05], [4.96, 9.1, 12.6], [7.09, 6.61, 13.03], [5.23, 11.87, 14.09], [6.96, 9.58, 14.3], [6.88, 7.24, 15.59], [4.85, 9.19, 16.01], [6.88, 11.03, 16.72], [4.89, 6.63, 17.34], [6.9, 8.53, 18.03], [4.91, 10.4, 18.63], [6.91, 12.29, 19.32], [4.92, 7.88, 19.9], [6.92, 9.78, 20.56], [4.93, 11.68, 21.19], [6.93, 7.26, 21.83], [4.94, 9.15, 22.44], [6.95, 11.06, 23.08], [4.96, 6.64, 23.72], [6.96, 8.53, 24.36], [4.97, 10.41, 24.94], [6.98, 12.34, 25.62], [4.97, 7.89, 26.28], [-0.3, 7.62, 13.18]]}, "notes_on_the_results": {"doubts": ["For Zr as an interstitial, or on a site beside an interstitial Al atom, at the boundary: its highest hop along [1-30] moves 11 atoms at once, by 11.9 Å in all, in a cell only 10.2 Å wide, so its barrier may depend on that width."]}, "run_times": ["search for forms and paths on the learned potential PET-MAD, 37 runs (107 to 177 atoms): 2 to 3,318 s each on 8 vCPUs (AMD EPYC, AMD EPYC 9755, Intel Xeon).", "search for forms and paths on the learned potential PET-MAD, 4 runs (175 to 177 atoms): 23 to 12,705 s each on 16 vCPUs (AMD EPYC, AMD EPYC 9755, Intel Xeon).", "force constants on the learned potential PET-MAD, from which DFT's optimiser starts, 35 runs (175 to 177 atoms): 46 to 330 s each on 8 vCPUs (AMD EPYC, AMD EPYC 9755, Intel Xeon).", "r²SCAN relaxations of forms, paths and saddles in the DFT code, 43 runs (175 to 177 atoms): 8 to 105 s each on one H100.", "r²SCAN single point, with a search for lower electronic states, in the DFT code, 30 runs (107 to 256 atoms): 14 to 31 s each on one H100.", "PBEsol stresses of the perfect crystal, for its lattice, in the DFT code (1 atoms): 4 s on 16 vCPUs (AMD EPYC).", "PBEsol single point, with a search for lower electronic states, in the DFT code, 13 runs (107 to 177 atoms): 12 to 22 s each on one H100.", "RPBE stresses of the perfect crystal, for its lattice, in the DFT code (1 atoms): 4 s on 16 vCPUs (AMD EPYC).", "RPBE single point, with a search for lower electronic states, in the DFT code, 13 runs (107 to 177 atoms): 12 to 30 s each on one H100.", "r²SCAN single point, with a search for lower electronic states, in the DFT code (176 atoms): 13 s on one H200.", "PBEsol single point, with a search for lower electronic states, in the DFT code (176 atoms): 12 s on one H200.", "RPBE single point, with a search for lower electronic states, in the DFT code (176 atoms): 12 s on one H200.", "r²SCAN relaxations of forms, paths and saddles in the DFT code, 6 runs (107 to 108 atoms): 71 to 153 s each on 8 vCPUs (AMD EPYC 9755).", "r²SCAN single point, with a search for lower electronic states, in the DFT code (108 atoms): 95 s on 8 vCPUs (AMD EPYC).", "PBEsol single point, with a search for lower electronic states, in the DFT code (108 atoms): 39 s on 8 vCPUs (AMD EPYC).", "RPBE single point, with a search for lower electronic states, in the DFT code (108 atoms): 50 s on 8 vCPUs (AMD EPYC).", "r²SCAN relaxation, 2 runs (108 to 256 atoms): 42 to 106 s each on 8 vCPUs (AMD EPYC 9755)."]}